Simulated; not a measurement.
{"formula": "Au5In3", "space_group": "Cmmm", "property": "plasma frequency and Fermi velocity", "method": {"name": "r²SCAN", "program": "The DFT code and BoltzTraP2 26.3.1", "known_error": "In our tests on 28 metals, its plasma frequencies missed the measured ones by 13% in the median and were mostly too high, most of all in the magnets Fe and FeSn, at 1.7 and 2.6 times the measured."}, "notes": ["BoltzTraP2 interpolated the bands from 11988 irreducible k-points. The sums over the Fermi surface are at 300 K, without spin–orbit coupling. The plasma frequency is Drude's, unscreened. All electrons are taken to have one mean free path λ, which isn't calculated. Correlations that make electrons heavier are left out."], "structure": {"cell": {"a": 7.604, "b": 8.953, "c": 4.537}, "sites": [["Au", "2a", 0, 0, 0], ["Au", "4e", 0.25, 0.25, 0], ["Au", "4h", 0.2795, 0, 0.5], ["In", "2b", 0.5, 0, 0], ["In", "4j", 0, 0.2187, 0.5]], "relaxed_in": "r²SCAN", "starting_structure": "a calculated one from the Alexandria database"}, "values": {"plasma_frequency_eV": 7.55, "rms_fermi_velocity_1e5_m_per_s": 10.7, "resistivity_times_mean_free_path_1e-16_ohm_m2": 10.1, "lowest_plasma_frequency_eV": 6.88, "highest_plasma_frequency_eV": 8.07, "resistivity_times_mean_free_path_along_best_axis_1e-16_ohm_m2": 9.09, "resistivity_times_mean_free_path_along_worst_axis_1e-16_ohm_m2": 11.5}, "ground_state": {"method": "r²SCAN", "program": "dft", "energy_above_hull_meV_per_atom": 103, "magnetic_order": "none"}, "notes_on_the_results": {"notes": ["The plasma frequency is 8.07 eV along a, 7.65 along c and 6.88 along b, with a root mean square of 7.55. On their own k-mesh, these sums have 0.36 states per eV and atom at the Fermi level.", "The resistivity times λ is 9.09 × 10⁻¹⁶ Ω m² along a, 9.99 along c and 11.5 along b, with a harmonic mean of 10.1.", "The remaining notes are on the crystal's structure and ground state.", "Started from a learned potential's guess instead, DFT relaxes the crystal into another form, with space group Cmmm and 19.90 Å³ per atom, which is 8 meV per atom lower.", "Another structure of this formula, one from Alexandria in space group Cmcm, lies 69 meV per atom below the crystal."]}, "run_times": {"this_property": ["r²SCAN single point with band energies (8 atoms, 288 k-points, bands at 92 k-points): 24 s on 4 vCPUs (Intel Xeon).", "r²SCAN single point with band energies, 23 runs (8 atoms, 288 k-points): from 8 s (bands at 320 k-points) to 53 s (bands at 1,199 k-points) on 16 vCPUs, summing to 8.4 min.", "BoltzTraP2, band interpolation and Boltzmann transport, 4 runs (8 atoms, 6 bands): from 12 s (225 irreducible k-points) to 29 s (1,535 irreducible k-points) on 4 vCPUs (Intel Xeon), summing to 67 s.", "BoltzTraP2, band interpolation and Boltzmann transport, 2 runs (8 atoms, 6 bands): 62 s (4,312 irreducible k-points) and 9.9 min (11,988 irreducible k-points) on 32 vCPUs.", "Together these used 8.2 vCPU-hours."]}}